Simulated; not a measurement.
{"formula": "Ca2Os2I", "space_group": "P6_3/mmc", "property": "relaxed structure and formation energy", "method": {"name": "r²SCAN+rVV10", "program": "dft"}, "notes": ["A learned potential took the relaxation's first steps, and DFT finished it. No distortion of lower symmetry was looked for, except any that an order of spins or orbitals brings, so the crystal may be unstable against one.", "The values with spin–orbit coupling rest on a further run, with no atom moved. All the others leave it out.", "The hull is built from a list of measured and predicted phases of these elements, in the same method. Most of those were relaxed by a learned potential and then loosely by DFT, which in a few left the potential's cell as it was.", "In our tests the cohesive energies of 22 transition metals missed by 0.4 eV per atom on average, and a compound carries its elements' errors in proportion.", "The states at the Fermi level are averaged over about 0.1 eV.", "The formation energy is relative to fcc Ca, hcp Os and solid I₂.", "Our list of phases has no other structure of this formula, so none was compared."], "structure": {"cell": {"a": 4.127, "c": 17.846}, "sites": [["Ca", "4e", 0, 0, 0.1179], ["Os", "4f", "1/3", "2/3", 0.508], ["I", "2c", "1/3", "2/3", 0.25]], "relaxed_in": "r²SCAN+rVV10", "before_relaxation": {"source": "a calculated one, made by putting other elements into a structure from the Materials Project or the Crystallography Open Database and relaxing it with the learned potential PET-OMat", "space_group": "P6_3/mmc", "cell": {"a": 4.168, "c": 18.133}, "sites": [["Ca", "4e", 0, 0, 0.1168], ["Os", "4f", "1/3", "2/3", 0.5093], ["I", "2c", "1/3", "2/3", 0.25]]}}, "values": {"formation_energy_eV_per_atom": -0.559, "energy_above_hull_meV_per_atom": 0, "cohesive_energy_eV_per_atom": 5.17, "band_gap_eV": 0.0, "states_at_fermi_level_per_eV_per_atom": 0.22, "unenhanced_sommerfeld_coefficient_mJ_per_K2_per_mol_of_atoms": 0.53, "density_g_per_cm3": 7.41, "volume_Å3_per_atom": 26.32, "magnetic_order": "none", "formation_energy_with_spin_orbit_eV_per_atom": -0.555, "band_gap_with_spin_orbit_eV": 0.0, "states_at_fermi_level_with_spin_orbit_per_eV_per_atom": 0.22, "dimensions_of_bonding": 3, "is_polar": false, "nearest_neighbours_Å": {"Os–Os": 2.4, "Ca–Os": 3.09, "Ca–I": 3.35}, "neighbours": {"Ca": "6 Os (3 at 3.09 and 3 at 3.27 Å) and 3 I at 3.35 Å", "Os": "3 Os at 2.40 Å and 6 Ca (3 at 3.09 and 3 at 3.27 Å)", "I": "6 Ca at 3.35 Å [ICa₆ trigonal prism]"}, "lowest_mixture_of_other_formulas": [{"formula": "Os", "share_of_atoms": 0.4}, {"formula": "CaI2", "space_group": "P-3m1", "share_of_atoms": 0.3, "formation_energy_eV_per_atom": -1.849, "structure_is_from": "the Materials Project"}, {"formula": "Ca", "share_of_atoms": 0.3}], "energy_above_that_mixture_meV_per_atom": -4}, "notes_on_the_results": {"notes": ["Through its 3 I, Ca shares a face with 1 Ca, and corners with 12 Ca (Ca–I–Ca 76 to 138°). That count leaves out Os.", "The relaxed crystal is itself among the listed phases, one built by analogy with a form of La₂Os₂I.", "No lower state came from starting with parallel spins.", "Its electrons could fill whole bands, but these overlap the next by at least 1.77 eV."], "on_the_method": {"known_error": "On compounds with a large volume per atom in our tests, it missed measured formation enthalpies by 0.06 eV per atom and volumes by 1.7% on average. Its competing phases and elements may have used any of our builds. Put on one zero, their energies agreed within 0.13 meV per atom in nine of ten, but about one magnetic run in fifty ended in another state."}}, "run_times": {"relaxation_and_ground_state": ["r²SCAN+rVV10 single point, 5 runs (10 atoms): from 20 s (162 k-points, light settings) to 65 s (432 k-points) on 4 vCPUs (Intel Xeon), summing to 2.9 min.", "r²SCAN+rVV10 relaxation (10 atoms, 243 k-points, 8 steps): 10 s on 16 vCPUs (Intel Xeon).", "r²SCAN+rVV10 single point with band energies (10 atoms, 300 k-points, bands at 96 k-points): 17 s on 16 vCPUs (Intel Xeon).", "r²SCAN+rVV10 single point with density of states (10 atoms, 98 k-points, 784-point k-mesh for the density of states): 11 s on 16 vCPUs (Intel Xeon).", "r²SCAN+rVV10+SOC single point with density of states (10 atoms, 98 k-points, 784-point k-mesh for the density of states): 30 s on 16 vCPUs (Intel Xeon).", "Together these used 30 vCPU-minutes."]}}